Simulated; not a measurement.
{"fragment": "H", "formula": "H", "covered_by": "Br*, 7 in the cell, or 6.3 a nm²", "face": "Mo(321)", "about": "Part of a network of reactions for the thermal atomic layer deposition of Mo on itself. The slab was cut from the crystal at rev-vdW-DF2's lattice (a = 3.149 Å), and is 8.2 Å thick, with its lowest 45% of atoms held. It has narrow (110) terraces, between close-packed steps. In rev-vdW-DF2's tests of this slab with Cl, CO and an adatom, a finer k-mesh than the energies' moved an energy of adsorption by up to 0.02 eV (0.9%), a wider cell (where the site was the same) by 0.010 eV (0.5%), and more held layers by 0.007 eV (0.4%), where the percentages are of those energies' mean size.", "method": "Plane-wave PAW DFT in our DFT code. rev-vdW-DF2 made the structures and vibrations, from starts that learned potentials proposed, and r²SCAN+rVV10, optB88-vdW and RPBE are single points on those structures. optB88-vdW is close kin to rev-vdW-DF2, so their agreement shows little. RPBE has no dispersion, so it binds large fragments too weakly, to the slab and to each other. A star marks what is adsorbed. Energies are electronic, with no zero-point energy unless they say so. PET-MAD ran with D3 dispersion. The slab is Mo66, with its lowest 30 atoms held, in a cell of 1.11 nm² by 25 Å, with a dipole correction. Its k-mesh is 2×2 shifted for structures and 3×3 for energies, which are extrapolated from a Gaussian smearing of 0.2 eV. Each energy had a search for lower electronic states. rev-vdW-DF2's also tested for a magnet, and the other methods have spin only where it found one. In a bond or a structure the slab's atoms are marked (s) and the layer's (l), and z is from the slab's highest atom under the layer alone. Atoms count as bonded within 1.22 times the sum of their covalent radii plus 0.1 Å, and hollows of different stacking aren't told apart. Wavenumbers are with the slab held still, so by the reduced mass the stretch of a bond to one of its atoms is too low, by up to about half where that atom is much the lighter. The layer is held still too, so the stretch of a heavy atom's bond to one of its light atoms can be several times too low. The layer's copies are spectators, and whatever the equation names is added to them. Every structure has that same count, which stay whole on the slab but are arranged anew, and its energy is taken against the layer alone, as its own search arranged it, which needn't be the lowest way. What is added can squeeze the spectators into the rest of a small cell, which can cost more than on a wide face at this coverage. Only a metal atom that is added, bare or in a complex, may bond to spectators, and not if one of its ligands is their like. Any other bond to one counts as another species, and so as another step. Whether such a layer would form, or last at a process's temperature, isn't tested here.", "the_layer_alone_in_rev-vdW-DF2": {"copies_by_their_bonds": {"Br to 3 Mo": 4, "Br to 2 Mo": 3}}, "known_errors": ["Against 9 binding energies of H, O and small molecules on Ru, Rh and Ir, derived from measurements, the mean absolute error was 0.33 eV (29% of the mean size) in rev-vdW-DF2, 0.49 (43%) in r²SCAN+rVV10, 0.33 (29%) in optB88-vdW and 0.29 (25%) in RPBE. In rev-vdW-DF2, all of them were too strong. RPBE's error is mostly that of NH₃ and two alkanes, which it binds too weakly or not at all. In rev-vdW-DF2, 7 differences between them of over 0.2 eV (0.61 on average) were 25% off, and 100% had the right sign. So rev-vdW-DF2 missed our pass mark (0.2 eV and 25%, with differences under 50% off and 85% right in sign). Trends between faces are barely tested. No measured case had a halogen, a precursor or a large ligand, or was on Mo or a compound.", "That check is of clean faces. Among spectators only two values were checked, water's binding among O on Ru and CO's barrier to burning among O on Rh (with 0.44 of a layer, against the measured 0.5), and the mean absolute error was 0.18 eV (20% of the mean size) in rev-vdW-DF2, 0.33 (37%) in r²SCAN+rVV10, 0.18 (21%) in optB88-vdW and 0.27 (30%) in RPBE. These are too few for a pass.", "A lower arrangement may exist. A fragment that is no step's reactant has seldom had such a start.", "Of 161 random states and tops on covered faces, a search twice as long from another seed found one lower by over 0.1 eV for 29 (18%), by 1.12 eV at most, and only a higher one for 25. It found one for 1 of the 2 that had none.", "In 14 random cases with no spin in the narrower cells, VASP's r²SCAN+rVV10 gave the saddles' heights over their two ends within 0.008 eV of this program's on average (1.0% of their mean size), and 0.04 eV at worst."], "search": "The learned potential PET-MAD relaxed 68 starts, and then 32 changes to the lowest. Some were set aside, as it bonded to a spectator (6 starts). Another learned potential relaxed the lowest again. DFT relaxed 5 of the proposed structures.", "reaction": "0.5 H2(g) → H*", "its_energy_eV": {"covered": {"rev-vdW-DF2": -0.65, "r²SCAN+rVV10": -0.76, "optB88-vdW": -0.61, "RPBE": -0.49, "range": "0.27 eV, 43% of their mean size (0.15 eV without RPBE)", "signs": "agree"}, "clean": {"rev-vdW-DF2": -0.77, "r²SCAN+rVV10": -0.9, "optB88-vdW": -0.75, "RPBE": -0.69}}, "rise_from_the_clean_face_eV": {"rev-vdW-DF2": 0.11, "r²SCAN+rVV10": 0.13, "optB88-vdW": 0.15, "RPBE": 0.2, "range": "0.09 eV, 61% of their mean size (0.04 eV without RPBE)", "signs": "agree"}, "in_rev-vdW-DF2": {"bonded": "H to 3 Mo", "bonded_on_the_clean_face": "H to 2 Mo", "bonds_to_the_slab_Å": {"H1–Mo(s)": [1.94, 1.98, 2.0]}, "bader_charge_e": -0.42, "work_function_eV": {"the_layer_alone": 4.72, "with_it": 4.71}, "wavenumbers_cm-1": "851 988 1136", "to_the_nearest_spectators_Å": ["H1–Br(l) 3.24", "H1–Br(l) 3.25", "H1–Br(l) 4.23"], "structure_Å": "H1 0.00 0.00 -0.12; Mo(s) -1.16 -0.68 -1.57; Mo(s) -0.17 1.78 -0.86; Mo(s) 1.87 -0.12 -0.82; Br(l) -0.94 2.63 1.53; Br(l) 2.64 0.25 1.76; Br(l) -3.63 -0.20 2.04"}, "run_times": ["a search for a fragment's layers with the learned potential PET-MAD (80 atoms): 1,200 s on 16 vCPUs (AMD EPYC).", "anneals by molecular dynamics, and relaxations with a learned potential, and not DFT (73 atoms): 96 s on one shared H100.", "relaxations with a learned potential, and not DFT, 2 runs (73 to 74 atoms): 1 s each on one shared H100.", "rev-vdW-DF2 relaxation of a slab in our DFT code, 9 runs (73 to 74 atoms): 60 to 111 s each on 16 vCPUs (AMD EPYC, Intel Xeon).", "rev-vdW-DF2 single point on a slab in our DFT code, with a search for lower electronic states, 4 runs (73 to 74 atoms): 28 to 1,005 s each on 16 vCPUs (AMD EPYC, Intel Xeon).", "a search for a fragment's poses with the learned potential PET-MAD (67 atoms): 62 s on 16 vCPUs (AMD EPYC).", "a search for a fragment's poses among spectators with the learned potential PET-MAD (74 atoms): 195 s on 16 vCPUs (Intel Xeon).", "r²SCAN+rVV10 single point on a slab in our DFT code, with a search for lower electronic states, 2 runs (73 to 74 atoms): 154 to 178 s each on 16 vCPUs (AMD EPYC).", "optB88-vdW single point on a slab in our DFT code, with a search for lower electronic states, 2 runs (73 to 74 atoms): 58 s each on 16 vCPUs (AMD EPYC).", "RPBE single point on a slab in our DFT code, with a search for lower electronic states, 2 runs (73 to 74 atoms): 38 to 48 s each on 16 vCPUs (AMD EPYC).", "rev-vdW-DF2 force constants of an adsorbate by finite differences in our DFT code (74 atoms): 122 s on 16 vCPUs (Intel Xeon)."]}